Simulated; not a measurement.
{"formula": "LiCaPaS4", "space_group": "Imma", "property": "spin–orbit splittings at the band edges", "method": {"name": "r²SCAN with spin–orbit coupling", "program": "dft", "known_error": "In our tests on 11 semiconductors with no atom heavier than tellurium, r²SCAN's split-off energies were typically 5% under the measured ones (in Carrier and Wei, arXiv:cond-mat/0403409), while its gaps are usually too narrow, and its spin splittings have had only one test against measurement (Sakano et al., arXiv:1205.3005)."}, "notes": ["The bands, and so the gap, were made self-consistent with spin–orbit coupling, with no atom moved.", "The crystal has an inversion, which with time reversal keeps every level twofold, so no band's spins are split.", "Coordinates of k are in the reciprocal axes of the conventional cell.", "The remaining notes are on the crystal's structure and ground state.", "Few compounds of Pa have been made, so a missing competing phase is likelier than usual.", "The gap in r²SCAN+rVV10 is typically 20 to 30% too narrow, by our tests.", "With spin–orbit coupling a gap in r²SCAN+rVV10 is usually too narrow, so it needn't be nearer the real one than the gap without."], "structure": {"cell": {"a": 7.812, "b": 8.121, "c": 11.122}, "sites": [["Li", "4e", 0, 0.25, 0.6457], ["Ca", "4c", 0.25, 0.25, 0.25], ["Pa", "4a", 0, 0, 0], ["S", "8h", 0, 0.006, 0.2317], ["S", "8i", 0.2275, 0.25, 0.9969]], "relaxed_in": "r²SCAN+rVV10", "starting_structure": "a calculated one from the Alexandria database"}, "values": {"r²SCAN_gap_without_the_coupling_eV": 1.87, "r²SCAN_gap_with_the_coupling_eV": 1.7, "valence_top_at": "zone-boundary point k = (0, 0, 1)", "conduction_bottom_at": "Γ", "valence_spin_splitting_meV": 0, "valence_spin_splitting_coefficient_α_eV_Å": 0, "conduction_spin_splitting_meV": 0, "conduction_spin_splitting_coefficient_α_eV_Å": 0}, "ground_state": {"method": "r²SCAN+rVV10", "program": "dft", "energy_above_hull_meV_per_atom": 46, "magnetic_order": "none"}, "notes_on_the_results": {"notes": ["Without the coupling, the conduction edge at the zone-boundary point k = (0, 0, 1) has three levels within 168 meV. With it, the second pair of levels there lies 115 meV higher than the first, and the third 391 meV higher. The closest fit to one threefold level has a split-off energy of 312 meV, with the reverse of the coupling's sign in p orbitals. That doesn't count as a value, since they may be unrelated f levels of Pa.", "Without the coupling, the valence edge isn't a threefold level that lies clear of the other bands, so it gets no split-off energy."]}, "run_times": {"this_property": ["r²SCAN single point, 2 runs (14 atoms): 7 s (3×3×3 k-mesh) and 15 s (5×5×5 k-mesh) on 4 vCPUs (AMD EPYC).", "r²SCAN single point with band energies (14 atoms, 3×3×3 k-mesh, bands at 54 k-points): 7 s on 16 vCPUs (AMD EPYC).", "r²SCAN single point with band energies (14 atoms, 3×3×3 k-mesh, bands at 8 k-points): 9 s on 4 vCPUs (AMD EPYC).", "r²SCAN+SOC single point with band energies (14 atoms, 3×3×3 k-mesh, with a search for the band edges over many further k-points): 10 s on 16 vCPUs (Intel Xeon).", "Together these used 6.6 vCPU-minutes."]}}